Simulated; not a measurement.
{"formula": "Y2O3", "space_group": "Ia-3", "property": "a dopant's or impurity's charge states, levels and formation energy", "of": {"defect": "F on O's site"}, "series": ["Guests on O's site in Y2O3 (Ia-3)", "F on O's site in different crystals"], "results": {"r²SCAN": {"method": {"name": "r²SCAN supercell at one k-point, searched from several starting structures in PBEsol, with more supplied afterwards, corrected for its size, and set against HSE06's band edges, with the energies of the states that are stable or nearly so from a larger supercell of 160 atoms", "program": "VASP 6.6.1 for the supercells and the alignment of the band edges, and our DFT code for the host's permittivities, gap in HSE06 and competing phases, with our own scripts for the search, the relaxations and the size correction", "known_error": "As it's run here, 16 levels of single donors were 0.12 eV from measured ones on average, or 39% of their mean depth. It gave no value for 4 more, which may be the harder ones. The tests of the method as it's run here weren't blind: the calculation, and our rules for which values count, were refined after results on those cases had been seen, though nothing was fitted to them. With earlier builds and no larger supercell, a blind test missed our pass mark on 20 donors, whose depths were 0.15 eV from measured ones on average (75% of the mean depth). Formation energies were checked only for 8 interstitial 3d metals in Si, and were 0.43 eV (16%) from measured ones on average, and mostly too low.", "formation_energies": "They are VASP's, all lowered by 0.08 eV, which is our DFT code's difference from it on single points at a charge of +1, each with its own elements. That is because VASP's PAW files here are lighter."}, "values": {"host_band_gap_in_HSE06_eV": 5.65, "stable_charges": null, "transition_levels": [{"charges": "+1/0", "above_valence_band_eV": null, "below_conduction_band_eV": null}, {"charges": "0/-1", "above_valence_band_eV": null, "below_conduction_band_eV": null}], "formation_energy_with_fermi_level_at_valence_band_top_eV": {"+1": -4.23, "0": null, "-1": 5.85}, "formation_energy_with_fermi_level_in_mid_gap_eV": -1.4, "growth_for_these_energies": {"favours_the_defect": "most", "chemical_potentials_from_elements_at_0_K_eV": {"F": -6.18, "O": -6.46}, "in_equilibrium_with": ["elemental Y", "solid YOF from the Materials Project"]}, "unpaired_electrons": {"+1": 0, "0": 1, "-1": 0}}, "bader_charges": {"method": "Bader's partition of r²SCAN's density in our DFT code, on VASP's structures and spins, in units of e. They are usually much smaller than formal charges.", "doubt": "For this defect, or for many in silicon, our DFT code warned of the partition, or left some electrons in basins without a nucleus. So all these charges may be far off.", "by_the_cell's_charge": {"+1": {"guest": -0.86, "atom_that_it_replaces": -1.47, "nearest_neighbours": [{"element": "Y", "count": 4, "mean_charge": 2.22, "in_the_perfect_crystal": 2.21}]}, "−1": {"guest": -0.86, "atom_that_it_replaces": -1.47, "nearest_neighbours": [{"element": "Y", "count": 4, "mean_charge": 2.16, "in_the_perfect_crystal": 2.21}, {"element": "O", "count": 5, "mean_charge": -1.46, "in_the_perfect_crystal": -1.47}]}}}, "second_code": {"method": "Our DFT code repeated the stable states in r²SCAN as single points on VASP's structures and spins, with its own PAW files and its own energies of the elements. It then searched each for a lower electronic state, with the spin free and the atoms held. The structures, the band edges, any change in a larger supercell and any hydrogen-like estimate are taken from the first calculation, so those aren't checked. For a localised carrier only the closed shell at its structure was repeated, since its energy is taken from that.", "formation_energy_from_the_elements_in_mid_gap": {"VASP_eV": -1.05, "dft_eV": -1.13, "difference_as_percent": -7.2}, "search_by_charge": {"+1": "It found no state more than 0.05 eV lower.", "−1": "It found no state more than 0.05 eV lower."}}}, "HSE06": {"method": {"name": "HSE06 supercell at one k-point, with the atoms relaxed from where r²SCAN left them after a search in PBEsol, and from the structures that were supplied afterwards, and corrected for its size, with r²SCAN's changes of energy in a larger supercell of 160 atoms", "program": "Our DFT code, after the semilocal runs in VASP 6.6.1, with our own scripts for the search, the relaxations and the size correction", "known_error": "As it's run here, 19 levels of single donors were 0.10 eV from measured ones on average, or 32% of their mean depth. It gave no value for 1 more, which may be the harder ones. The tests of the method as it's run here weren't blind: the calculation, and our rules for which values count, were refined after results on those cases had been seen, though nothing was fitted to them. With an earlier build of VASP, no larger supercell and the atoms held, a blind test missed our pass mark on 20 donors, whose depths were 0.13 eV from measured ones on average (59% of the mean depth)."}, "values": {"host_band_gap_eV": 5.65, "stable_charges": [1, 0, -1], "transition_levels": [{"charges": "+1/0", "above_valence_band_eV": 5.06, "below_conduction_band_eV": 0.6}, {"charges": "0/-1", "above_valence_band_eV": 5.1, "below_conduction_band_eV": 0.55}], "capture_of_a_carrier": {"charge_before": 0, "captures": "hole", "zero_phonon_line_eV": 5.06, "relaxation_energy_eV": 1.24, "mean_phonon_energy_meV": 50, "huang_rhys_factor": 24.5, "classical_barrier_to_nonradiative_capture_eV": 2.95, "emission_peak_if_radiative_eV": 3.82, "emission_width_at_300_K_eV": 0.68}}}, "DD-RSH-CAM": {"method": {"name": "DD-RSH-CAM supercell at one k-point, with the atoms relaxed from where r²SCAN left them after a search in PBEsol, and from the structures that were supplied afterwards, and corrected for its size, with r²SCAN's changes of energy in a larger supercell of 160 atoms", "program": "Our DFT code, after the semilocal runs in VASP 6.6.1, with our own scripts for the search, the relaxations and the size correction", "known_error": "As it's run here, 20 levels of single donors were 0.15 eV from measured ones on average, or 50% of their mean depth, and mostly too deep. The tests of the method as it's run here weren't blind: the calculation, and our rules for which values count, were refined after results on those cases had been seen, though nothing was fitted to them. With an earlier build of VASP, no larger supercell and the atoms held, a blind test missed our pass mark on 17 donors, whose depths were 0.19 eV from measured ones on average (79% of the mean depth)."}, "values": {"host_band_gap_eV": 7.08, "stable_charges": [1, -1], "further_charges_may_be_stable": true, "transition_levels": [{"charges": "+1/-1", "above_valence_band_eV": 6.1, "below_conduction_band_eV": 0.98}]}}}, "agreement": "The functionals HSE06 and DD-RSH-CAM agree that this defect can turn positive (a donor level) or negative (an acceptor level), but not on its charges: in HSE06 it is stable at a charge of +1, 0 and −1; in DD-RSH-CAM at +1 and −1. A level counts here however deep it is, and needn't dope the crystal. Further charges may be stable in DD-RSH-CAM. The defect has no settled list of charges in r²SCAN. No level has a value in two of them. Levels that aren't settled in r²SCAN are left out of this comparison, and may differ more. These results aren't independent: they share the structures that were supplied, the hybrids otherwise start from r²SCAN's structures and spins, or from each other's, and try no other charge, and r²SCAN takes HSE06's band edges.", "formation_energy_from_the_elements_in_mid_gap": {"about": "The guest comes from its element at 0 K, and any atom that it replaces returns to its own, so no compound limits their chemical potentials. The Fermi level is in the middle of HSE06's gap, and each method has its own lowest charge there. The elements have r²SCAN's structures and magnetic orders in each method, but for weak moments and moves worth under 0.05 eV, and any change that r²SCAN found in a larger supercell is added in each. Unless it's noted otherwise, the r²SCAN and rev-vdW-DF2 values are VASP's, shifted by our DFT code's difference from it on single points in r²SCAN. The HSE06 value comes from the same code and supercells as its levels, with no dispersion forces. The rev-vdW-DF2 value comes from single points in VASP on r²SCAN's structures and spins, at each charge within 0.5 eV of the lowest in r²SCAN. HSE06's and rev-vdW-DF2's formation energies haven't been checked against measurements.", "r²SCAN": {"program": "VASP, shifted towards our DFT code", "charge": 1, "energy_eV": -1.13}, "HSE06": {"program": "our DFT code", "charge": 1, "energy_eV": -1.21, "by_charge_with_fermi_level_at_valence_band_top_eV": {"+1": -4.03, "0": 1.02, "−1": 6.13}}, "rev-vdW-DF2": {"program": "VASP, shifted towards our DFT code", "charge": 1, "energy_eV": -0.88}, "agreement": {"on_the_sign": "they agree", "spread_eV": 0.33, "spread_as_percent_of_the_mean_size": 31}}, "explaining_quantities": {"about": "These are for the first supercell, and the charges that came out stable, except those whose energy is only an estimate. Each functional relaxes from the last one's structure, and stops once it's predicted to gain under 8 meV more (16 in r²SCAN, after its first step), so distances may be a few hundredths of an Å off its own minimum, or still the last one's. One k-point can split bonds that should be equal, by as much as 6% for a soft centre in a narrow gap, and so a splitting of that size doesn't show a real distortion. A guest's move off its site may be false too. Orbitals are Kohn–Sham ones at the supercell's one k-point, which misses the band edges, and count from that functional's own valence-band top with no correction for the cell's charge, so they aren't transition levels. The nearest atoms needn't all be bonded.", "host_band_edges_on_r²SCAN's_structure_with_the_mean_potentials_aligned": {"r²SCAN": {"valence_band_top_eV": 0.0, "conduction_band_bottom_eV": 4.67}, "HSE06": {"valence_band_top_eV": -0.74, "conduction_band_bottom_eV": 4.92}}, "host_static_permittivity_in_r²SCAN_principal_values": [12.8, 12.8, 12.8], "r²SCAN": {"moments_and_shares": "within VASP's atomic spheres", "nearest_atoms_of_the_replaced_atom_Å": {"Y": [2.25, 2.27, 2.28, 2.33]}, "by_charge": {"+1": {"is_settled": false, "no_atom_moved_in_this_functional": true, "nearest_atoms_Å": {"Y": [2.35, 2.39, 2.41, 2.48], "O": [2.87, 2.87, 2.89, 2.92]}, "guest_off_its_site_Å": 0.05, "largest_move_of_a_host_atom_Å": 0.13, "the_cell's_moment_μB": 0, "highest_filled_orbital": {"eV": -0.07, "percent_on_the_guest": 0}, "lowest_empty_orbital": {"eV": 4.92, "percent_on_the_guest": 1}}, "0": {"is_settled": false, "nearest_atoms_Å": {"Y": [2.36, 2.37, 2.47, 2.49], "O": [2.86, 2.87, 2.88, 2.92]}, "guest_off_its_site_Å": 0.05, "largest_move_of_a_host_atom_Å": 0.26, "percent_of_the_trapped_carrier_on_the_guest": 0}, "-1": {"is_settled": false, "nearest_atoms_Å": {"Y": [2.3, 2.31, 2.39, 2.4], "O": [2.54, 2.55, 2.6, 2.61, 2.63]}, "guest_off_its_site_Å": 2.39, "largest_move_of_a_host_atom_Å": 0.16, "the_cell's_moment_μB": 0, "highest_filled_orbital": {"eV": 3.52, "percent_on_the_guest": 1}, "lowest_empty_orbital": {"eV": 5.03, "percent_on_the_guest": 0}}}}, "HSE06": {"moments_and_shares": "Hirshfeld's and Voronoi's, in our DFT code", "nearest_atoms_of_the_replaced_atom_Å": {"Y": [2.25, 2.27, 2.28, 2.33]}, "by_charge": {"+1": {"nearest_atoms_Å": {"Y": [2.35, 2.39, 2.41, 2.48], "O": [2.87, 2.87, 2.9, 2.92]}, "guest_off_its_site_Å": 0.06, "largest_move_of_a_host_atom_Å": 0.13, "the_cell's_moment_μB": 0, "highest_filled_orbital": {"eV": -0.07, "percent_on_the_guest": 0}, "lowest_empty_orbital": {"eV": 5.96, "percent_on_the_guest": 3}}, "0": {"nearest_atoms_Å": {"Y": [2.34, 2.38, 2.46, 2.59], "O": [2.86, 2.89]}, "guest_off_its_site_Å": 0.08, "largest_move_of_a_host_atom_Å": 0.3, "the_cell's_moment_μB": 1, "moment_on_the_guest_μB": 0.01, "highest_filled_orbital": {"eV": 4.18, "percent_on_the_guest": 1}, "lowest_empty_orbital": {"eV": 5.88, "percent_on_the_guest": 2}}, "-1": {"nearest_atoms_Å": {"Y": [2.3, 2.32, 2.39, 2.4], "O": [2.55, 2.56, 2.6, 2.61, 2.63]}, "guest_off_its_site_Å": 2.39, "largest_move_of_a_host_atom_Å": 0.16, "the_cell's_moment_μB": 0, "highest_filled_orbital": {"eV": 4.03, "percent_on_the_guest": 5}, "lowest_empty_orbital": {"eV": 6.04, "percent_on_the_guest": 1}}}}, "DD-RSH-CAM": {"moments_and_shares": "Hirshfeld's and Voronoi's, in our DFT code", "nearest_atoms_of_the_replaced_atom_Å": {"Y": [2.26, 2.27, 2.28, 2.32]}, "by_charge": {"+1": {"nearest_atoms_Å": {"Y": [2.36, 2.4, 2.41, 2.47], "O": [2.86, 2.86, 2.88, 2.91]}, "guest_off_its_site_Å": 0.05, "largest_move_of_a_host_atom_Å": 0.13, "the_cell's_moment_μB": 0, "highest_filled_orbital": {"eV": -0.07, "percent_on_the_guest": 0}, "lowest_empty_orbital": {"eV": 7.4, "percent_on_the_guest": 3}}, "-1": {"nearest_atoms_Å": {"Y": [2.3, 2.32, 2.38, 2.39], "O": [2.56, 2.56, 2.6, 2.61, 2.63]}, "guest_off_its_site_Å": 2.39, "largest_move_of_a_host_atom_Å": 0.16, "the_cell's_moment_μB": 0, "highest_filled_orbital": {"eV": 4.65, "percent_on_the_guest": 5}, "lowest_empty_orbital": {"eV": 7.51, "percent_on_the_guest": 1}}}}}, "structure": {"host": {"relaxed_in": "r²SCAN", "relaxed_by": "our DFT code", "cell": {"a": 10.609}, "sites": [["Y", "8a", 0, 0, 0], ["Y", "24d", 0.2826, 0, 0.25], ["O", "48e", 0.0983, 0.1408, 0.6299]], "starting_structure": "a measured one from the Crystallography Open Database"}, "defect_in_r²SCAN": {"supercell_vectors_Å": [[0.0, 0.0, -10.609], [0.0, 10.609, 0.0], [10.609, 0.0, 0.0]], "the_16_nearest_atoms_from_the_guest_by_charge_Å": {"+1, not settled": [["Y", -1.07, 1.19, 1.72], ["Y", 1.73, 0.81, -1.44], ["Y", -1.05, -1.62, -1.44], ["Y", 1.35, -1.59, 1.34], ["O", 0.38, -0.49, -2.8], ["O", 0.48, -0.15, 2.83], ["O", 2.85, -0.47, 0.11], ["O", 0.48, -2.86, -0.31], ["O", -2.02, 2.25, 0.03], ["O", 0.49, 2.39, -2.4], ["O", -2.39, -0.48, 2.45], ["O", -2.5, -0.18, -2.4], ["O", -2.39, -2.56, 0.12], ["O", 0.36, 2.74, 2.46], ["O", 2.8, 2.4, -0.33], ["Y", -1.01, 1.12, -3.66]], "0, not settled": [["Y", -1.09, 1.19, 1.72], ["Y", 1.71, 0.81, -1.43], ["Y", 1.33, -1.58, 1.35], ["Y", -0.98, -1.71, -1.53], ["O", 0.37, -0.42, -2.81], ["O", 0.45, -0.14, 2.83], ["O", 2.84, -0.46, 0.13], ["O", 0.48, -2.87, -0.23], ["O", -2.07, 2.24, 0.04], ["O", 0.47, 2.38, -2.38], ["O", -2.42, -0.46, 2.45], ["O", -2.51, -0.19, -2.42], ["O", -2.4, -2.59, 0.11], ["O", 2.78, 2.41, -0.32], ["O", 0.33, 2.76, 2.46], ["Y", -1.04, 1.12, -3.66]], "-1, not settled": [["Y", 1.23, -1.37, -1.38], ["Y", 1.27, 1.19, 1.52], ["Y", -1.25, 1.52, -1.36], ["Y", -1.6, -1.37, 1.16], ["O", 0.32, 2.52, -0.01], ["O", -0.06, -0.44, 2.51], ["O", -0.06, -2.6, 0.08], ["O", -0.19, -0.05, -2.6], ["O", -2.59, -0.04, -0.44], ["O", -0.17, 2.49, 2.83], ["O", -2.57, 2.82, 0.08], ["O", -2.92, 0.07, 2.47], ["O", 2.81, -0.06, 2.78], ["O", 2.81, -2.76, -0.39], ["O", 2.7, -0.39, -2.88], ["O", -0.02, 2.82, -2.9]]}}}, "notes": {"on all the methods": ["Charges from +1 to −1 were calculated, in a supercell of 80 atoms whose images lie 10.6 Å apart. There, at one mean-value k-point, away from Γ, VASP relaxed 43 defect structures with PBEsol, and then, with r²SCAN, the best at each charge that the defect held. A relaxation stops, often at its first step in the second functional, once it is predicted to gain under 4 meV more in the first or 8 meV in the second (16 after its first step), and that gain is counted. One that runs out of steps may have up to 50 meV left. The size correction (after Kumagai and Oba) uses a static permittivity of 12.8. Of the structures in PBEsol, 28 began from random distortions, at charges of +1, 0 and −1. Where PBEsol left other forms near the best there, the lowest few were relaxed in r²SCAN too. That stage found no clearly lower state that is counted. After all that, one more structure was supplied, since other runs of ours suggested a lower state or a further stable charge. At −1 there was one from a separate search of ours for the same defect, in r²SCAN and HSE06, whose moves of the atoms were copied from a wider supercell. That one was relaxed in r²SCAN in the first supercell and, if it was sound there, in the larger one, which decides. That lowered r²SCAN's own state by 0.53 eV at −1. No such find was supplied at other charges, whose changes in the larger supercell stay as they were.", "At a charge of −1 it has moved so far that it is really an interstitial beside a vacancy.", "Only the nearest neighbours are listed, so longer bonds may be left out.", "Every value leaves out spin–orbit coupling, which in r²SCAN hardly changes the host's gap.", "The host was relaxed with its symmetry kept. On a coarser k-mesh that both codes took, VASP's gap with the supercell's PAW files differs from our DFT code's in HSE06 by −0.007 eV (−0.1%), and in DD-RSH-CAM by −0.018 eV (−0.3%).", "DD-RSH-CAM's share of exact exchange comes from the electronic permittivity in r²SCAN, and wasn't made self-consistent. Fitted to the screening in the random-phase approximation on r²SCAN's bands, its inverse range is 1.37 Å⁻¹.", "The search can still miss a lower structure. In 91 settled defects of a random sample, twelve further random starting structures at each charge that they held lowered the least energy at some Fermi level by over 0.1 eV in 11, in r²SCAN's first supercell. The median of those falls was 0.4 eV (17% of the gap), and the largest 1.9 eV. Counting unstable charges too, 27 of 424 states fell by over 0.1 eV. This record's values include no such further random structures.", "To scale any error here, 0.1 eV is 1.8% of this crystal's gap in HSE06. The tests and other runs of ours that the methods' notes cite mostly used earlier builds of the programs."], "on r²SCAN": ["Aligned by the mean electrostatic potential, HSE06's valence-band top lies 0.74 eV below r²SCAN's, and its conduction-band bottom 0.24 eV above r²SCAN's, whose gap is 4.67 eV with the supercell's settings. Unless it is said below, a deep level stays put while those edges move, so its depth changes by that edge's shift.", "With r²SCAN, VASP also relaxed the states that are stable or nearly so in a larger supercell, of 160 atoms whose images lie 15.0 Å apart, and corrected them likewise. That changed their energies by +0.01 eV at +1, +0.01 eV at 0, −0.01 eV at 0 with the electron trapped and −0.03 eV at −1. The results include those changes, while the structures and the relaxation that follows a capture are the first cell's. Any other charge takes the change of the nearest one that was repeated without a trapped carrier. Counting from the valence-band top, the first cell alone gave (+1/0) at 4.88 eV; (0/−1) unsettled at 5.24 eV. Not all of that is settled.", "The charges' crossing (+1/−1) lies 5.04 eV above the valence-band top.", "At a charge of +1, it has 4 Y at 2.35 to 2.48 Å, where O had 4 Y at 2.25 to 2.33 Å. At a charge of −1, it has 4 Y at 2.30 to 2.40 Å and 5 O at 2.54 to 2.63 Å, where O had 4 Y at 2.25 to 2.33 Å (of which 2 Y are now 4.13 to 4.39 Å away), and lies 2.4 Å off the site. At a charge of 0 the defect has the localised electron. It is shared by two Y, which close from 3.89 to 3.68 Å and hold 25% and 16% of its orbital.", "The following capture's numbers are only for information, and aren't settled, since the energy of one of its two charges isn't. At a charge of 0 the defect can capture a hole from the valence-band top, which frees 4.86 eV. The atoms then move, by 2.8 amu^½ Å in mass-weighted distance, and give 1.22 eV to phonons, so the emission peaks at 3.64 eV. Of that relaxation, 0.31 eV is the correction for the cell's size, mostly for the ions' polarisation beyond it. The motion and its forces are only those within the cell. By the forces that set off that motion, the phonons' mean energy is 50 meV, and so the Huang–Rhys factor is 24. That makes the band 0.58 eV wide at half its height in the cold, and 0.67 eV at 300 K. The two states' parabolas cross 2.7 eV up, which is the classical barrier to capture without light. Any error in HSE06's gap passes into these energies.", "At a charge of 0 the electron is loosely trapped. In our tests such ones came out up to 1.1 eV deeper than in HSE06, so that charge's energy and levels aren't settled.", "These numbers aren't settled, and are only for information. The charges that came out stable are +1, 0 and −1. With the Fermi level at the valence-band top, the formation energy came out at 0.63 eV at a charge of 0. A localised carrier's energy is from an orbital of the distorted cell without it, and moves with its band edge from r²SCAN to HSE06. Counted from the valence-band top, the runs put the level (+1/0) at 4.86 eV and the level (0/−1) at 5.22 eV.", "F₂ and O₂ are taken as no richer than at 1000 K and 1 bar, and all else is at 0 K. With the Fermi level less than 4.23 eV above the valence-band top its energy is below zero, so it would form until it had pushed the Fermi level back.", "HSE06 often makes so wide a gap too narrow, by a few tenths of an eV or, in the widest, by over 2 eV, so levels may lie further from one edge or both than is given, and one just inside the true gap may be missed. The edges' error also passes into the formation energies of charged states, and of those with a shallow or localised carrier.", "The chemical potentials rest on energies at 0 K in r²SCAN, by our DFT code, of the elements, the host and any competing phases, each relaxed within its symmetry and searched for lower magnetic states in small cells. Those phases were picked from lists of known and predicted crystals by earlier calculations and learned potentials' estimates, so one may have been missed. Unmeasured cells that seem to be only the host with a little of the guest weren't counted."], "on HSE06": ["Our DFT code then relaxed the perfect cell and five of the defect's structures in HSE06, on the same lattice. The perfect cell's atoms hardly moved. The valence-band top and the gap of 5.65 eV are HSE06's by our DFT code for the crystal's own cell, whose atoms were relaxed likewise, but on a k-mesh and with its symmetry kept. That hardly changed the gap.", "At each structure's end our DFT code searched for a lower electronic state, with the net spin free. The atoms were held in that search, so it can miss a state that is lower only once they have moved. For the states that count it found none more than 0.03 eV lower.", "Last, this hybrid relaxed the defect straight from each supplied structure. At −1 that gave the state that counts, whose gain on relaxing is from there.", "With r²SCAN, VASP also relaxed the states that are stable or nearly so in a larger supercell, of 160 atoms whose images lie 15.0 Å apart, and corrected them likewise. That changed their energies by +0.01 eV at +1, −0.01 eV at 0 and −0.03 eV at −1. HSE06 wasn't run in that cell, and its energies at those charges are given the same changes. Any other charge takes the change of the nearest one that was repeated without a trapped carrier. Where its own electron is spread and not trapped, that state takes the change of the one without it.", "As the Fermi level rises through the gap, the defect's charge goes from +1 to 0, then −1. (+1/0) lies 5.06 eV above the valence-band top and 0.60 eV below the conduction-band bottom. (0/−1) lies 5.10 eV above the valence-band top and 0.55 eV below the conduction-band bottom.", "Counting from the valence-band top, the study from r²SCAN's energies, in the same gap, has (+1/0) at 4.86 eV; (0/−1) unsettled at 5.22 eV. That study's energy at a charge of 0 isn't plain r²SCAN's, whose self-interaction tends to spread a carrier. The trapped electron's energy is taken from its orbital, as calculated in the same structure without that carrier. Not all of that study's levels are settled.", "At a charge of +1, it has 4 Y at 2.35 to 2.48 Å and 1 O at 2.87 Å, where O had 4 Y at 2.25 to 2.33 Å and 1 O at 2.93 Å. At a charge of 0, with one unpaired electron and 72% of the atoms' spin on four Y, it has 4 Y at 2.34 to 2.59 Å, where O had 4 Y at 2.25 to 2.33 Å. At a charge of −1, it has 4 Y at 2.30 to 2.40 Å and 5 O at 2.55 to 2.63 Å, where O had 4 Y at 2.25 to 2.33 Å (of which 2 Y are now 4.14 to 4.40 Å away), and lies 2.4 Å off the site.", "The defect's own relaxation in HSE06 gained 0.00 eV at +1, 0.02 eV at 0 and 0.05 eV at −1. With self-interaction taken out, the study in r²SCAN traps an electron 0.79 eV from the conduction-band bottom, at a charge of 0. Methods can differ by half an eV or more on such a carrier, even on one structure.", "At a charge of 0 the defect can capture a hole from the valence-band top, which frees 5.06 eV. The atoms then move, by 2.9 amu^½ Å in mass-weighted distance, and give 1.24 eV to phonons, so the emission peaks at 3.82 eV. Of that relaxation, 0.23 eV is the correction for the cell's size, mostly for the ions' polarisation beyond it. The motion and its forces are only those within the cell. By the forces that set off that motion, the phonons' mean energy is 50 meV, and so the Huang–Rhys factor is 25. That makes the band 0.59 eV wide at half its height in the cold, and 0.68 eV at 300 K. The two states' parabolas cross 2.9 eV up, which is the classical barrier to capture without light. Any error in HSE06's gap passes into these energies. Stiff modes rule the phonons' mean energy, so the Huang–Rhys factor is a lower bound. This hybrid's light, as it's calculated here, wasn't checked against measurement.", "The charge 0 is stable by only 0.02 eV, which is within this method's error, so it may not be stable at all. In the study in r²SCAN, the last electron at a charge of −1 is bound hardly more deeply, if at all, than one that traps itself in the perfect crystal, which gains perhaps 0.41 eV with its self-interaction avoided. So it may belong or pass to the host, and that charge may not be stable. HSE06 often makes so wide a gap too narrow, by a few tenths of an eV or, in the widest, by over 2 eV, so levels may lie further from one edge or both than is given, and one just inside the true gap may be missed."], "on DD-RSH-CAM": ["Our DFT code then relaxed the perfect cell and five of the defect's structures in DD-RSH-CAM, on the same lattice. The perfect cell's atoms moved by up to 0.01 Å, which gained 0.03 eV, and the defect's structures were given the same moves beforehand. The valence-band top and the gap of 7.08 eV are DD-RSH-CAM's by our DFT code for the crystal's own cell, whose atoms were relaxed likewise, but on a k-mesh and with its symmetry kept. That hardly changed the gap. DD-RSH-CAM's share of exact exchange falls from 100% at short range to 27% at long range, which is the inverse of the crystal's electronic permittivity, and is half way between at 0.3 Å.", "At each structure's end our DFT code searched for a lower electronic state, with the net spin free. The atoms were held in that search, so it can miss a state that is lower only once they have moved. For the states that count it found none more than 0.03 eV lower.", "Last, this hybrid relaxed the defect straight from each supplied structure. At −1 that gave the state that counts, whose gain on relaxing is from there.", "With r²SCAN, VASP also relaxed the states that are stable or nearly so in a larger supercell, of 160 atoms whose images lie 15.0 Å apart, and corrected them likewise. That changed their energies by +0.01 eV at +1, −0.01 eV at 0 and −0.03 eV at −1. DD-RSH-CAM wasn't run in that cell, and its energies at those charges are given the same changes. Any other charge takes the change of the nearest one that was repeated without a trapped carrier. Where its own electron is spread and not trapped, that state takes the change of the one without it.", "As the Fermi level rises through the gap, the defect's charge goes from +1 to −1. (+1/−1) lies 6.10 eV above the valence-band top and 0.98 eV below the conduction-band bottom. It takes more than one electron at once, but there the charge 0 lies 0.01 eV higher, so near that a negative U isn't shown.", "Counting from the valence-band top, the study from r²SCAN's energies, in HSE06's gap of 5.7 eV, has (+1/0) at 4.86 eV; (0/−1) unsettled at 5.22 eV. That puts (+1/0) 0.79 eV below HSE06's conduction-band bottom. That study's energy at a charge of 0 isn't plain r²SCAN's, whose self-interaction tends to spread a carrier. The trapped electron's energy is taken from its orbital, as calculated in the same structure without that carrier. Not all of that study's levels are settled.", "At a charge of +1, it has 4 Y at 2.36 to 2.47 Å and 2 O at 2.86 Å, where O had 4 Y at 2.26 to 2.32 Å and 2 O at 2.91 Å. At a charge of −1, it has 4 Y at 2.30 to 2.39 Å and 5 O at 2.56 to 2.63 Å, where O had 4 Y at 2.26 to 2.32 Å (of which 2 Y are now 4.14 to 4.41 Å away), and lies 2.4 Å off the site.", "The defect's own relaxation in DD-RSH-CAM gained 0.00 eV at +1, 0.02 eV at 0 and 0.06 eV at −1. With self-interaction taken out, the study in r²SCAN traps an electron 0.79 eV from the conduction-band bottom, at a charge of 0. Methods can differ by half an eV or more on such a carrier, even on one structure.", "The following capture's numbers are only for information, and aren't settled, since one of its two states isn't counted as stable. At a charge of −1 the defect can capture a hole from the valence-band top, which frees 6.09 eV. The atoms then rearrange, by 11.1 amu^½ Å in mass-weighted distance, and give 1.20 eV to phonons, so the emission peaks at 4.89 eV. Of that relaxation, 0.35 eV is the correction for the cell's size, mostly for the ions' polarisation beyond it. The motion and its forces are only those within the cell. An atom moves by 1.5 Å or more, even to the nearest copy of the final structure. Any error in DD-RSH-CAM's gap passes into these energies. So this capture's relaxation may include a step from one well to another, which one pair of parabolas doesn't describe, and no phonon energy, Huang–Rhys factor, barrier or width is given. This capture is at the level (0/−1), 6.09 eV above the valence-band top and 0.99 eV below the conduction-band bottom. That isn't among the levels above, since the state at a charge of 0 misses being stable by 0.01 eV where it comes nearest. In that state, with one unpaired electron and 72% of the atoms' spin on four Y, it has 4 Y at 2.34 to 2.60 Å and 1 O at 2.85 Å, where O had 4 Y at 2.26 to 2.32 Å and 1 O at 2.91 Å.", "In our tests on oxides of Zn, Cd or main-group metals, DD-RSH-CAM's gap was usually wider than the measured one, in nine of them by 0.7 eV on average. So this gap may be too wide, and levels may lie nearer one edge or both than is given."]}, "run_times": ["HSE06 single point, with a search for lower states, in our DFT code (80 atoms): 388 s on 8 vCPUs (AMD EPYC).", "HSE06 relaxation, with a search for lower states, in our DFT code, 5 runs (80 atoms): 11 to 32 s each on one H200.", "HSE06 band edges of the host in our DFT code (40 atoms): 54 s on 16 vCPUs (AMD EPYC).", "HSE06 relaxation of the host's own cell in our DFT code (40 atoms): 318 s on 8 vCPUs (Intel Xeon).", "HSE06 band edges of the host in our DFT code (40 atoms): 151 s on 8 vCPUs (Intel Xeon).", "DD-RSH-CAM single point, with a search for lower states, in our DFT code, 2 runs (80 atoms): 528 to 782 s each on 8 vCPUs (AMD EPYC).", "DD-RSH-CAM relaxation, with a search for lower states, in our DFT code, 5 runs (80 atoms): 16 to 48 s each on one H200.", "DD-RSH-CAM band edges of the host in our DFT code (40 atoms): 93 s on 16 vCPUs (AMD EPYC).", "DD-RSH-CAM relaxation of the host's own cell in our DFT code (40 atoms): 278 s on 8 vCPUs (AMD EPYC).", "DD-RSH-CAM band edges of the host in our DFT code (40 atoms): 675 s on 8 vCPUs (Intel Xeon).", "HSE06 relaxation, with a search for lower states, in our DFT code (80 atoms): 730 s on 8 vCPUs (AMD EPYC).", "HSE06 single point, with a search for lower states, in our DFT code (80 atoms): 15 s on one H200.", "DD-RSH-CAM relaxation, with a search for lower states, in our DFT code (80 atoms): 1,125 s on 8 vCPUs (AMD EPYC).", "HSE06 single point of a reference in our DFT code, 2 runs (2 atoms): 5 to 10 s each on 8 vCPUs (AMD EPYC).", "r²SCAN single point, with a search for lower states, in our DFT code, 4 runs (80 atoms): 48 to 128 s each on 8 vCPUs (AMD EPYC).", "r²SCAN single point of a reference in our DFT code, 2 runs (2 atoms): 5 to 12 s each on 8 vCPUs (AMD EPYC)."]}